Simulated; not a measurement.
{"property": "XPS core-level shifts at a defect", "host": "hexagonal La₂O₃", "formula": "La2O3", "space_group": "P-3m1", "defect": "Hf on a site of La next to Sr on a site of La", "symbol": "Hf_La–Sr_La(-2)", "charge": -2, "series": ["Core-level shifts of Hf in hexagonal La₂O₃", "Core-level shifts of Sr in hexagonal La₂O₃", "Core-level shifts of the host's atoms around a guest on a site of La next to Sr on a site of La in hexagonal La₂O₃"], "method": "Every value is calculated by DFT, and not measured, in the plane-wave PAW program VASP 6.6.1. The cell has 120 sites, on a lattice from r²SCAN in our DFT code, with one mean-value k-point, a cutoff of 410 eV and the PAW files Hf_sv_GW, La, O and Sr_sv. The start is the lowest state of this charge in an earlier search of many sites, shapes and spins, in r²SCAN and HSE06. Its relaxation is in the meta-GGA r²SCAN, as a closed shell. That state's bonds, charges and core levels are used to choose at most three atoms, within 5.5 Å of the defect. On that structure, r²SCAN, the screened hybrid HSE06 and the GGA PBEsol give each one's binding energy as the difference of two total energies (ΔSCF), without and with a whole core hole. Its electron leaves the cell, the valence electrons relax, and the atoms and the other core electrons are held. The hole has no spin, and there is no spin–orbit coupling. Such an energy holds a constant of the PAW file, so only its shift is given, from a reference in the same supercell. Our own code aligns each cell with the perfect one by its far atoms' core levels, and takes out the potential of a charged defect's images, as Kumagai and Oba's point charges (Phys. Rev. B 89, 195205) in the crystal's calculated static permittivity. Bader charges are from critic2, with the smooth valence density summed in the whole density's basins, so they can differ from all-electron ones. The warm-ups start from neutral atoms' density, which in a charged cell draws a harmless warning from VASP's mixer (BRMIX).", "definitions": "A positive shift is to a higher binding energy. It's that between two peaks of one sample, with one Fermi level, in the limit of few defects. A defect that moves the Fermi level also moves all the peaks together, which isn't counted. A charged defect's own potential is counted, with no screening by free carriers or by a nearby defect of the other sign. The initial-state part is from the Kohn–Sham core level in the ground state, and the screening part is the rest, which is negative where the electrons screen the hole better than at the reference. The final state is the one that an SCF with a closed shell reached, and there are no satellites, widths or intensities. Few atoms lie beside a dilute defect, so a shift doesn't show that its peak could be seen. A small v is a vacancy.", "lab_check": "This method missed its lab check, whose mark was a mean miss of 25%. On 36 shifts of a host's atom with one or two known bonds changed, r²SCAN's mean miss was 0.63 eV, or 56% of the measured shifts' mean size (59% in HSE06 and 52% in PBEsol). Of the 34 that were measured at 0.3 eV or more, it gave 33 the right sign and 1 almost no shift, but it gave the smaller shift of Si–H in silicon the wrong sign. All are lines of O, C, Si, Ge or As, so no metal's line was checked, and none was measured at a lone defect in a bulk crystal. They are of the same bond at a surface, at an interface or in a film, where its strain, screening and charge differ. Our shift was too large in 13 of the 14 where our defect was charged (mostly O–H), and too small in 15 of the 22 where it was neutral. On 6 shifts between two forms of a guest, mostly in heavily doped or implanted samples, r²SCAN's mean miss was 2.55 eV (89%), with every sign right. Most of that miss is from two shifts in SiO₂ between forms of opposite charge, which it made about 2.5 times too large.", "known_error": "In our tests in r²SCAN, a cell about twice as large moved 35 shifts at 16 charged defects by a mean 0.02 eV (1.5% of their mean size) and at most 0.08, and 12 shifts at 6 neutral ones by a mean 0.04 eV (6%) and at most 0.15, at a deep defect in silicon. A cutoff of 600 eV with harder PAW files for the light elements moved 20 shifts by a mean 0.01 eV (0.7%). Like atoms' core levels in the perfect cells differ by up to 0.04 eV, and mostly by under 0.01, so a shift of under 0.1 eV means little. Searching 61 defects again, with three times the random moves, found a lower state at 7 of their 183 stable charges (4%).", "notes": ["In our tests on a few gas molecules, this PAW file for Hf, with its frozen core, made Hf 4f shifts from the HfO₂ molecule's line about 0.3 eV (19%) larger than all-electron ΔSCF's in PySCF."], "lines": [{"line": "Hf 4f", "atom": "Hf2", "which": "the defect's own Hf", "neighbours_in_r²SCAN": "6 O at 2.08 to 2.18 Å", "Bader_charge_in_r²SCAN_e": 2.58, "against": "the line of Hf_La(+1) in the same crystal", "note": "With the hole the lowest empty level lies only 0.20 eV in PBEsol above the highest filled one, at this k-point. So some charge may have fallen towards that hole, or another final state may lie close by, and this shift is less sure.", "shift_eV": {"r²SCAN": -0.69, "HSE06": -0.68, "PBEsol": -0.64}, "agreement_between_methods": "The three methods agree on the sign. They span 0.05 eV, or 7% of their mean size.", "parts_in_r²SCAN_eV": {"initial_state": -0.4, "screening": -0.29}, "alignment_and_images_included_in_r²SCAN_eV": -0.38, "reference_sites_in_r²SCAN": [{"neighbours": "6 O at 2.11 to 2.17 Å", "Bader_charge_e": 2.59}]}, {"line": "Sr 3d", "atom": "Sr3", "which": "the defect's own Sr", "neighbours_in_r²SCAN": "7 O at 2.42 to 3.01 Å", "Bader_charge_in_r²SCAN_e": 1.57, "against": "the line of Sr_La(-1) in the same crystal", "note": "With the hole the lowest empty level lies only 0.12 eV in r²SCAN and 0.10 eV in PBEsol above the highest filled one, at this k-point. So some charge may have fallen towards that hole, or another final state may lie close by, and this shift is less sure.", "shift_eV": {"r²SCAN": 0.1, "HSE06": 0.13, "PBEsol": 0.08}, "agreement_between_methods": "The three methods don't settle the sign, as at least one is within 0.1 eV of zero. They span 0.05 eV, or 48% of their mean size.", "parts_in_r²SCAN_eV": {"initial_state": 0.14, "screening": -0.04}, "alignment_and_images_included_in_r²SCAN_eV": -0.13, "reference_sites_in_r²SCAN": [{"neighbours": "7 O at 2.44 to 2.85 Å", "Bader_charge_e": 1.57}]}, {"line": "O 1s", "atom": "O7", "which": "the O whose bonds the defect changes most, or one of several such, which is on or near a site of its own, 2.2 Å from the nearest part of the defect", "neighbours_in_r²SCAN": "1 Hf at 2.16 Å, 3 La at 2.59 to 2.79 Å and 1 Sr at 2.88 Å", "Bader_charge_in_r²SCAN_e": -1.43, "against": "the line of O on the same kind of site in the perfect crystal", "shift_eV": {"r²SCAN": 0.24, "HSE06": 0.23, "PBEsol": 0.2}, "shift_from_the_mean_line_of_all_its_sites_eV": {"r²SCAN": -0.02, "HSE06": -0.03, "PBEsol": -0.06}, "agreement_between_methods": "The three methods agree on the sign. They span 0.04 eV, or 18% of their mean size.", "parts_in_r²SCAN_eV": {"initial_state": 0.06, "screening": 0.18}, "alignment_and_images_included_in_r²SCAN_eV": -0.33, "reference_sites_in_r²SCAN": [{"is_this_atom's": true, "share": 0.33, "neighbours": "6 La at 2.73 Å", "Bader_charge_e": -1.44, "shift_from_the_mean_eV": -0.26}, {"share": 0.67, "neighbours": "4 La at 2.37 to 2.45 Å", "Bader_charge_e": -1.36, "shift_from_the_mean_eV": 0.13}]}], "structure_in_r²SCAN": {"shape": "One O lies between the sites, with 4 La at 2.30 to 2.57 Å and 3 O at 2.86 to 2.89 Å. One Hf lies on a 7-fold site of La, with 6 O at 2.08 to 2.18 Å. One Sr lies on a 7-fold site of La, with 7 O at 2.42 to 3.01 Å. A 4-fold site of O is empty, 1.03 Å from the O, 2.64 Å from the Hf and 4.54 Å from the Sr. The empty site of O is of kind 2 of 2, which has 4 La at 2.37 to 2.45 Å in the perfect crystal.", "largest_force_eV_per_Å": 0.02, "triplet_above_the_closed_shell_at_this_structure_and_k_point_eV": 0.6, "nearest_and_most_shifted_atoms": {"columns": "atom, x, y and z (Å from the defect's middle), Bader charge (e), and initial-state shift (eV; Hf 4f, La 3d, O 1s and Sr 3d) from its own site in the perfect crystal, or for one of the defect's own atoms from its reference", "rows": ["O1 0.511 0.868 -2.041 -1.36 -0.53", "Hf2 0.441 0.821 1.625 +2.58 -0.40", "Sr3 -1.413 -2.513 1.428 +1.57 +0.14", "O4 1.996 1.719 0.575 -1.38 -0.03", "O5 0.505 -1.010 0.624 -1.39 -0.17", "O6 -1.165 1.760 0.626 -1.38 +0.02", "O7 -1.119 -0.031 2.855 -1.43 +0.06", "O8 2.006 -0.056 2.840 -1.42 +0.13", "O9 0.454 2.655 2.801 -1.43 +0.08", "La10 0.479 -1.416 -1.755 +2.07 -0.26", "La11 -1.496 1.968 -1.774 +2.07 -0.22", "La12 2.558 2.012 -1.750 +1.94 -0.40", "O13 -3.519 -1.405 0.964 -1.40 -0.42", "O14 -1.480 -4.882 0.773 -1.39 -0.34", "O15 -1.446 -2.569 -1.064 -1.39 -0.33", "La16 0.443 0.932 -4.608 +2.08 -0.21", "La17 -1.470 1.945 4.497 +2.08 -0.39", "La18 2.407 1.958 4.463 +2.08 -0.38", "La19 -3.432 -1.432 -1.608 +2.07 -0.42", "La20 4.405 -1.526 -1.670 +2.07 -0.46"]}, "references": {"Hf_La(+1)": "One O lies between the sites, with 4 La at 2.30 to 2.57 Å and 3 O at 2.85 to 2.87 Å. One Hf lies on a 7-fold site of La, with 6 O at 2.11 to 2.17 Å. A 4-fold site of O is empty, 1.06 Å from the O and 2.64 Å from the Hf. Those two atoms are 3.70 Å apart. The empty site of O is of kind 2 of 2, which has 4 La at 2.37 to 2.45 Å in the perfect crystal.", "Sr_La(-1)": "One Sr lies on a 7-fold site of La, with 7 O at 2.44 to 2.85 Å."}, "primitive_cell_Å": ["3.9352 0.0000 0.0000", "-1.9676 3.4080 0.0000", "0.0000 0.0000 6.1270"], "supercell_matrix": [[2, 4, 0], [2, -2, 0], [-1, -2, -2]], "nearest_image_Å": 13.6}, "run_times": ["r²SCAN relaxation in VASP, with core levels and a triplet's single point, 3 runs (120 atoms): 2,473 to 5,527 s each on 16 vCPUs (AMD EPYC, Intel Xeon).", "r²SCAN relaxation of the perfect cell in VASP, with core levels (120 atoms): 1,021 s on 16 vCPUs (AMD EPYC).", "r²SCAN single point in VASP, and its Bader charges in critic2, 4 runs (120 atoms): 481 to 942 s each on 16 vCPUs (AMD EPYC).", "r²SCAN single points without a core hole and with each, in VASP, from a semilocal warm-up, 4 runs (120 atoms): 1,799 to 3,198 s each on 16 vCPUs (AMD EPYC, Intel Xeon).", "HSE06 single point without a core hole, in VASP, from a semilocal warm-up, 4 runs (120 atoms): 1,581 to 1,800 s each on 16 vCPUs (AMD EPYC, Intel Xeon).", "HSE06 single point with a core hole, in VASP, from a semilocal warm-up, 7 runs (120 atoms): 1,027 to 14,899 s each on 16 vCPUs (AMD EPYC, Intel Xeon).", "PBEsol single points without a core hole and with each, in VASP, from a semilocal warm-up, 4 runs (120 atoms): 449 to 1,007 s each on 16 vCPUs (AMD EPYC).", "PBEsol single point without a core hole, in VASP, from a semilocal warm-up (120 atoms): 292 s on 16 vCPUs (AMD EPYC)."]}